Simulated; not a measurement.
{"formula": "NaTlI2", "space_group": "R-3m", "property": "spin–orbit splittings at the band edges", "method": {"name": "r²SCAN with spin–orbit coupling", "program": "dft", "known_error": "In our tests on 11 semiconductors with no atom heavier than tellurium, r²SCAN's split-off energies were typically 5% under the measured ones (in Carrier and Wei, arXiv:cond-mat/0403409), while its gaps are usually too narrow, and its spin splittings have had only one test against measurement (Sakano et al., arXiv:1205.3005)."}, "notes": ["The bands, and so the gap, were made self-consistent with spin–orbit coupling, with no atom moved.", "The crystal has an inversion, which with time reversal keeps every level twofold, so no band's spins are split.", "Coordinates of k are in the reciprocal axes of the conventional cell.", "The remaining notes are on the crystal's structure and ground state.", "Without spin–orbit coupling, the gap in r²SCAN+rVV10 of a halide of Tl or Pb is typically about 10% too narrow.", "With spin–orbit coupling a gap in r²SCAN+rVV10 is usually too narrow, so it needn't be nearer the real one than the gap without."], "structure": {"cell": {"a": 4.653, "c": 23.869}, "sites": [["Na", "3a", 0, 0, 0], ["Tl", "3b", 0, 0, 0.5], ["I", "6c", 0, 0, 0.259]], "relaxed_in": "r²SCAN+rVV10", "starting_structure": "a calculated one from the Alexandria database"}, "values": {"r²SCAN_gap_without_the_coupling_eV": 2.96, "r²SCAN_gap_with_the_coupling_eV": 2.67, "valence_top_at": "zone-boundary point k = (0, 0, 1.5)", "conduction_bottom_at": "zone-boundary point k = (0, 0.5, 1)", "valence_spin_splitting_meV": 0, "valence_spin_splitting_coefficient_α_eV_Å": 0, "conduction_spin_splitting_meV": 0, "conduction_spin_splitting_coefficient_α_eV_Å": 0}, "ground_state": {"method": "r²SCAN+rVV10", "program": "dft", "energy_above_hull_meV_per_atom": 18, "magnetic_order": "none"}, "notes_on_the_results": {"notes": ["Without the coupling, neither edge is a threefold level that lies clear of the other bands, so no split-off energy is given."]}, "run_times": {"this_property": ["r²SCAN single point, 2 runs (4 atoms): 5 s (64 k-points) and 6 s (256 k-points) on 4 vCPUs (Intel Xeon).", "r²SCAN single point with band energies, 2 runs (4 atoms, 64 k-points): 9 s (bands at 13 k-points) and 13 s (bands at 48 k-points) on 4 vCPUs (Intel Xeon).", "r²SCAN+SOC single point with band energies (4 atoms, 64 k-points, with a search for the band edges over many further k-points): 11 s on 16 vCPUs (Intel Xeon).", "Together these used 5.1 vCPU-minutes."]}}